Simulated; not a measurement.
{"formula": "Ba3Ir2Ga4", "space_group": "C2/m", "property": "electric field gradients and quadrupole couplings", "method": {"name": "r²SCAN", "program": "dft", "known_error": "These runs use's own PAW data, which differ from the ground state's."}, "notes": ["The gradients are for atoms at rest. Vzz is the tensor's principal value of largest size. A coupling is the size of eQVzz/h, for the isotope's tabulated quadrupole moment Q (Stone, IAEA, INDC(NDS)-0833, 2021). A site's number counts its element's sites in the structure's order.", "Spin–orbit coupling is left out, which can move the gradients at and beside Ir. In our tests it moved some heavy elements' by next to nothing, and Bi's in Bi₂Se₃ by over half."], "caution": "Some of these results are doubtful; see the notes after them.", "structure": {"cell": {"a": 12.181, "b": 4.616, "c": 8.602, "beta": 102.72}, "sites": [["Ba", "2a", 0, 0, 0], ["Ba", "4i", 0.397, 0, 0.3096], ["Ir", "4i", 0.299, 0, 0.6353], ["Ga", "4i", 0.1355, 0, 0.3977], ["Ga", "4i", 0.2814, 0, 0.9122]], "relaxed_in": "r²SCAN", "starting_structure": "a calculated one from the Alexandria database"}, "values": {"sites": {"Ba1": {"Vzz_1e21_V_per_m2": -11.8, "asymmetry": 0.96, "isotope": "137Ba", "quadrupole_coupling_size_MHz": 67.3, "highest_NQR_line_MHz": 38.5}, "Ba2": {"Vzz_1e21_V_per_m2": -9.2, "asymmetry": 0.98, "isotope": "137Ba", "quadrupole_coupling_size_MHz": 52.5, "highest_NQR_line_MHz": 30.1}, "Ir": {"Vzz_1e21_V_per_m2": 12.2, "asymmetry": 0.66, "Vzz_axis": "at 49° to its shortest bond (to Ga)", "isotope": "191Ir", "quadrupole_coupling_size_MHz": 241, "highest_NQR_line_MHz": 129}, "Ga1": {"Vzz_1e21_V_per_m2": 10.2, "asymmetry": 0.69, "isotope": "69Ga", "quadrupole_coupling_size_MHz": 42.2, "highest_NQR_line_MHz": 22.7}, "Ga2": {"Vzz_1e21_V_per_m2": -8.21, "asymmetry": 0.49, "isotope": "69Ga", "quadrupole_coupling_size_MHz": 33.9, "highest_NQR_line_MHz": 17.6}}}, "ground_state": {"method": "r²SCAN", "program": "dft", "energy_above_hull_meV_per_atom": 79, "magnetic_order": "none"}, "notes_on_the_results": {"notes": ["By Löwdin's projections in the DFT code, Ir's d orbitals hold 8.13 electrons, and dxy + dx²−y² − (dxz + dyz)/2 − dz² is −0.14, with z along the axis of Vzz. These counts move charge from anions to cations, so they compare only between sites with like neighbours, and to about 0.03 electron. A positive imbalance makes Vzz more positive, but uneven p orbitals, which aren't counted, often outweigh it.", "The gradient at Ir is less sure than the known error says.", "At Ba1, Ba2, Ga1 and Ga2, a coarser mesh of k-points may change the gradient by up to a quarter, or by 0.04 × 10²¹ V/m² where it is small.", "Where the asymmetry is near 1, Vzz's sign and axis say little."]}, "run_times": {"this_property": ["r²SCAN single point with electric field gradients (9 atoms, 1,728 k-points): 46 s on 16 vCPUs (Intel Xeon).", "r²SCAN single point with electric field gradients on a coarser k-mesh as a check (9 atoms, 784 k-points): 1.8 min on 4 vCPUs (Intel Xeon).", "r²SCAN single point (9 atoms, 432 k-points): 16 s on 16 vCPUs (AMD EPYC).", "Together these used 24 vCPU-minutes."]}}